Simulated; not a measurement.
{"title": "SiHCl₃(g) → SiHCl₂* + Cl*, at the two atoms of one dimer (bare Si and bare Si) on otherwise H-covered Si(001)-2×1", "sort": "dissociative adsorption", "process": "epitaxy on Si from the vapour, or its doping, pretreatment or contamination", "equation": "SiHCl₃(g) → SiHCl₂* + Cl*", "surface": "H-covered Si(001)-2×1: rows of dimers, eight to a cell. Each dangling bond bears H, except at the reacting site. The site is the two atoms of one dimer (Si and Si), which are bare. What it costs to uncover a site isn't counted. In the equation, * marks a group on the surface.", "molecules": ["trichlorosilane"], "series": [{"series": "dissociative adsorption, as the reaction changes (crystal: Si; face: (001)-2×1; cover of the other sites: H; at the two atoms of one dimer (bare Si and bare Si))", "what_changes": "the reaction", "here": "SiHCl₃(g) → SiHCl₂* + Cl*"}, {"series": "dissociative adsorption, as the crystal changes (reaction: SiHCl₃(g) → SiHCl₂* + Cl*; face: (001)-2×1; cover of the other sites: H; site: the two atoms of one dimer)", "what_changes": "the crystal", "here": "Si, at the two atoms of one dimer (bare Si and bare Si)"}, {"series": "dissociative adsorption, as the crystal changes (reaction: SiHCl₃(g) → SiHCl₂* + Cl*; face: (001)-2×1; cover of the other sites: H; strain: that of growth on Si; at the two atoms of one dimer (bare Si and bare Si))", "what_changes": "the crystal", "here": "Si"}, {"series": "dissociative adsorption, as the face changes (reaction: SiHCl₃(g) → SiHCl₂* + Cl*; crystal: Si; cover of the other sites: H)", "what_changes": "the face", "here": "(001)-2×1, at the two atoms of one dimer (bare Si and bare Si)"}, {"series": "dissociative adsorption, as the cover of the other sites changes (reaction: SiHCl₃(g) → SiHCl₂* + Cl*; crystal: Si; face: (001)-2×1; at the two atoms of one dimer (bare Si and bare Si))", "what_changes": "the cover of the other sites", "here": "H"}, {"series": "dissociative adsorption, as the site changes (reaction: SiHCl₃(g) → SiHCl₂* + Cl*; crystal: Si; face: (001)-2×1; cover of the other sites: H)", "what_changes": "the site", "here": "at the two atoms of one dimer (bare Si and bare Si)"}, {"series": "dissociative adsorption, as the site's atoms change (reaction: SiHCl₃(g) → SiHCl₂* + Cl*; crystal: Si; face: (001)-2×1; cover of the other sites: H; site: the two atoms of one dimer)", "what_changes": "the site's atoms", "here": "at the two atoms of one dimer (bare Si and bare Si)"}, {"series": "dissociative adsorption, as a guest atom changes (reaction: SiHCl₃(g) → SiHCl₂* + Cl*; crystal: Si; face: (001)-2×1; cover of the other sites: H; at the two atoms of one dimer (bare Si and bare Si))", "what_changes": "a guest atom", "here": "none"}], "method": {"slab": "The slab has 7 atomic layers, and was built at the bulk's r²SCAN+rVV10 lattice constants. Its lowest two layers are held, as is the underside's ending of H. The top's reconstruction and cover were chosen, and weren't tested against others. For this record DFT relaxed all but the 64 held atoms of the slab's 158 (Si₁₁₂H₄₆), in a periodic cell of 15.37 by 15.37 Å at 90° (2.36 nm²) that is 27.5 Å high.", "dft": "Plane-wave PAW DFT in our DFT code, with a cutoff of 510 eV (around which the plane waves fade out), the single k-point (0.25, 0.25), Gaussian smearing of 0.02 eV and a dipole correction. Each gas is one molecule in a box, at the same cutoff. Structures were converged on r²SCAN+rVV10's own forces, to 0.03 eV/Å unless a doubt says otherwise, by our optimiser, in which a learned potential only chooses the next point. Each energy is then a single point with a search for lower electronic states, magnetic ones included. The values in HSE06-D3(BJ), rev-vdW-DF2 and RPBE are such single points on r²SCAN+rVV10's structures, and not those methods' own minima or saddles. RPBE has no dispersion term, so can put a state that dispersion binds, as it does a large adsorbed molecule, far too high.", "search": "Paths were searched with the potential PET-MAD (PET-MAD-S 1.6, learned from r²SCAN without spin), with D3(BJ) added. From 2 choices of reacting atoms it relaxed 112 poses with the bonds half made, tried to climb from 16 of them to saddles, and drove the bonds from 10 other starts, and found 8 paths, repeats included. One of the lowest paths was then tried in DFT. Each saddle has a negative curvature in DFT, and was followed down on both sides. A lower path, or another reaction altogether, may exist. Any barrier between the gas and the path's start wasn't searched for in DFT.", "clusters": "A value “on a cluster” is the slab's in HSE06-D3(BJ), plus the named method's less HSE06-D3(BJ)'s on H13Cl3Si10, which is cut from each structure around the reacting atoms, with H on its 12 cut bonds. A gas is its own cluster. Those runs are our DFT code's, all-electron and scalar-relativistic, with the functionals in x2c-TZVPPall with added diffuse functions, and with no counterpoise correction. Whatever the cluster leaves out, such as most of a molecule's binding by dispersion, stays the hybrid's. As a test of the cut, the change from r²SCAN+rVV10 to HSE06-D3(BJ) in the barrier differs by 0.00 eV between cluster and slab, or 2% of that value.", "zero_point_terms": "They are harmonic, from the vibrations of 11 atoms at and around the reacting bonds, with all the others held. Each is for r²SCAN+rVV10's own states, and needn't suit a method whose value is between others.", "warnings": "The optimiser's points go through the program's interface for dynamics, which can warn of a trajectory's energy whenever the search jumps to an unrelated structure. A real change of electronic state at a given structure shows against its single point, and is then listed as a doubt."}, "known_errors": ["This sort of step missed our check against measurements. Against 3 measured activation energies of hydrides' and HCl's sticking on Si(001) and Ge(001), with zero-point terms added and the lowest of our mechanisms for each, r²SCAN+rVV10 was off by 0.33 eV on average (98% of their mean size), and too low in each. On the same structures the error was 0.26 eV (77%) in HSE06-D3(BJ), 0.21 eV (62%) in rev-vdW-DF2, 0.19 eV (57%) in RPBE. An apparent activation energy of sticking is only a rough measure of the saddle's energy from the gas.", "In 94 random steps of this kind, a second search with two to four times the tries found a path more than 0.1 eV lower, or one with no barrier, in 6, where barriers averaged 1.0 eV. Six slower ones hadn't ended, and neither search can find a mechanism that wasn't among its routes.", "On our structures, mostly of non-metals, VASP's single points repeated 133 of r²SCAN+rVV10's barriers to 0.008 eV on average (1% of their mean size), and 159 reaction energies to 0.012 eV (1%). A finer k-mesh moved such values by under 0.01 eV on average (under 1%), and by 0.17 eV at most.", "Energies are electronic ones, extrapolated to no smearing, with no zero-point, thermal or entropy terms and no spin–orbit coupling. They hold for this slab and coverage, and the slab's size wasn't varied for this case."], "reacting_bonds": {"site_and_mechanism": "SiHCl₂ goes to a surface Si atom and Cl to the other", "bonds_to_form": ["Si159–Si12", "Cl160–Si11"], "bonds_to_break": ["Si159–Cl160"]}, "outcome": "One saddle was found on the path.", "values": [{"quantity": "barrier", "definition": "The energy of the saddle less that of the path's start.", "eV": {"r²SCAN+rVV10": 0.18, "HSE06-D3(BJ)": 0.14, "rev-vdW-DF2": 0.19, "RPBE": 0.27, "ωB97M-V on a cluster": 0.2}, "agreement": "The slab's 3 methods with dispersion span 0.05 eV, or 28% of r²SCAN+rVV10's value.", "zero_point_term_to_add_eV": {"r²SCAN+rVV10": -0.01}}, {"quantity": "saddle's energy from the gas", "definition": "The energy of the saddle less that of the reactants apart. It's negative where the saddle lies below the gas's level.", "eV": {"r²SCAN+rVV10": -0.18, "HSE06-D3(BJ)": -0.39, "rev-vdW-DF2": -0.19, "RPBE": 0.43, "ωB97M-V on a cluster": -0.29}, "agreement": "The slab's 3 methods with dispersion agree on the sign, and span 0.21 eV, or 117% of r²SCAN+rVV10's value. RPBE, without dispersion, has the opposite sign to r²SCAN+rVV10.", "zero_point_term_to_add_eV": {"r²SCAN+rVV10": 0.0}}, {"quantity": "reverse barrier", "definition": "The energy of the saddle less that of the path's end.", "eV": {"r²SCAN+rVV10": 2.24, "HSE06-D3(BJ)": 2.25, "rev-vdW-DF2": 2.09, "RPBE": 1.94, "ωB97M-V on a cluster": 2.25}, "agreement": "The slab's 3 methods with dispersion span 0.16 eV, or 7% of r²SCAN+rVV10's value.", "zero_point_term_to_add_eV": {"r²SCAN+rVV10": -0.03}}, {"quantity": "largest rise", "definition": "Each method's own largest rise from one state to a later one, between the reactants and the products, among the states that it calculated. In r²SCAN+rVV10 it's from the path's start to the saddle.", "eV": {"r²SCAN+rVV10": 0.18, "HSE06-D3(BJ)": 0.14, "rev-vdW-DF2": 0.19, "RPBE": 0.43, "ωB97M-V on a cluster": 0.2}, "agreement": "The slab's 3 methods with dispersion span 0.05 eV, or 28% of r²SCAN+rVV10's value.", "zero_point_term_to_add_eV": {"r²SCAN+rVV10": -0.01}}, {"quantity": "adsorption energy", "definition": "The energy of the path's start less that of the reactants apart. It's negative where the gas binds, before it reacts. Only places near the reacting sites were searched.", "eV": {"r²SCAN+rVV10": -0.36, "HSE06-D3(BJ)": -0.52, "rev-vdW-DF2": -0.38, "RPBE": 0.15, "ωB97M-V on a cluster": -0.5}, "agreement": "The slab's 3 methods with dispersion agree on the sign, and span 0.16 eV, or 44% of r²SCAN+rVV10's value. RPBE, without dispersion, has the opposite sign to r²SCAN+rVV10.", "zero_point_term_to_add_eV": {"r²SCAN+rVV10": 0.01}}, {"quantity": "reaction energy", "definition": "The energy of the path's end less that of the reactants apart. It's negative where the step releases energy. The product is the minimum in which this path ends, and may not be the lowest.", "eV": {"r²SCAN+rVV10": -2.42, "HSE06-D3(BJ)": -2.64, "rev-vdW-DF2": -2.28, "RPBE": -1.52, "ωB97M-V on a cluster": -2.54}, "agreement": "The slab's 3 methods with dispersion agree on the sign, and span 0.36 eV, or 15% of r²SCAN+rVV10's value. RPBE, without dispersion, has the same sign as r²SCAN+rVV10.", "zero_point_term_to_add_eV": {"r²SCAN+rVV10": 0.03}}, {"quantity": "reaction energy to the lowest product found", "definition": "The same equation's energy, to the lowest product of a separate search over sites and conformers, which a learned potential proposed and DFT relaxed. No path to that product was calculated. This case's series take this value. Its route or site, before it relaxed: SiHCl₂ goes to a surface Si atom and Cl to the other. In it Si11 is bonded to Cl160, Si23, Si27 and Si12; Si12 is bonded to Si159, Si28, Si24 and Si11; Si159 is bonded to H163, Cl161, Cl162 and Si12; Cl160 is bonded to Si11.", "eV": {"r²SCAN+rVV10": -2.49, "HSE06-D3(BJ)": -2.73, "rev-vdW-DF2": -2.35, "RPBE": -1.51}, "agreement": "The slab's 3 methods with dispersion agree on the sign, and span 0.38 eV, or 15% of r²SCAN+rVV10's value. RPBE, without dispersion, has the same sign as r²SCAN+rVV10."}], "rate_constants": {"about": "log₁₀ of rates in s⁻¹ over one saddle at one site, by harmonic transition-state theory. Each takes its method's energies, and r²SCAN+rVV10's quantum vibrations of the atoms that the zero-point terms cover, with those under 50 cm⁻¹ raised to that. The spread is that of the methods with dispersion. It isn't the whole error, since tunnelling, other paths, anharmonic motion and the other atoms' entropy are left out. None is given where a barrier is too low for the theory, or from a molecule that the method binds by under 3kT. They haven't been checked against measurements, and aren't rates of growth or etching.", "tables": [{"of": "From the gas over the saddle. It's for a free site and an ideal gas at 1 Torr, and holds while adsorbed molecules mostly desorb again. None is given where they would mostly fill the site.", "rates": [{"celsius": 400, "log10_per_second": {"r²SCAN+rVV10": 1.9, "HSE06-D3(BJ)": 3.5, "rev-vdW-DF2": 1.9, "RPBE": -2.6, "ωB97M-V on a cluster": 2.7}, "spread_in_decades": 1.6}, {"celsius": 600, "log10_per_second": {"r²SCAN+rVV10": 1.8, "HSE06-D3(BJ)": 3.0, "rev-vdW-DF2": 1.8, "RPBE": -1.7, "ωB97M-V on a cluster": 2.4}, "spread_in_decades": 1.2}, {"celsius": 800, "log10_per_second": {"r²SCAN+rVV10": 1.8, "HSE06-D3(BJ)": 2.8, "rev-vdW-DF2": 1.8, "RPBE": -1.1, "ωB97M-V on a cluster": 2.3}, "spread_in_decades": 1.0}, {"celsius": 1000, "log10_per_second": {"r²SCAN+rVV10": 1.8, "HSE06-D3(BJ)": 2.6, "rev-vdW-DF2": 1.8, "RPBE": -0.6, "ωB97M-V on a cluster": 2.2}, "spread_in_decades": 0.8}]}, {"of": "From the path's start over the saddle. The molecule can desorb instead, so this doesn't rank gases by how readily they react.", "rates": [{"celsius": 400, "log10_per_second": {"r²SCAN+rVV10": 10.5, "HSE06-D3(BJ)": 10.8, "rev-vdW-DF2": 10.4, "RPBE": null, "ωB97M-V on a cluster": 10.3}, "spread_in_decades": 0.5}, {"celsius": 600, "log10_per_second": {"r²SCAN+rVV10": 10.8, "HSE06-D3(BJ)": 11.0, "rev-vdW-DF2": 10.7, "RPBE": null, "ωB97M-V on a cluster": 10.6}, "spread_in_decades": 0.4}, {"celsius": 800, "log10_per_second": {"r²SCAN+rVV10": 11.0, "HSE06-D3(BJ)": 11.2, "rev-vdW-DF2": 10.9, "RPBE": null, "ωB97M-V on a cluster": 10.8}, "spread_in_decades": 0.4}, {"celsius": 1000, "log10_per_second": {"r²SCAN+rVV10": 11.1, "HSE06-D3(BJ)": 11.3, "rev-vdW-DF2": 11.0, "RPBE": null, "ωB97M-V on a cluster": 11.0}, "spread_in_decades": 0.3}]}, {"of": "Backwards from the path's end over the saddle.", "rates": [{"celsius": 400, "log10_per_second": {"r²SCAN+rVV10": -4.0, "HSE06-D3(BJ)": -4.1, "rev-vdW-DF2": -2.9, "RPBE": -1.8, "ωB97M-V on a cluster": -4.0}, "spread_in_decades": 1.2}, {"celsius": 600, "log10_per_second": {"r²SCAN+rVV10": -0.1, "HSE06-D3(BJ)": -0.2, "rev-vdW-DF2": 0.7, "RPBE": 1.6, "ωB97M-V on a cluster": -0.2}, "spread_in_decades": 0.9}, {"celsius": 800, "log10_per_second": {"r²SCAN+rVV10": 2.3, "HSE06-D3(BJ)": 2.2, "rev-vdW-DF2": 3.0, "RPBE": 3.7, "ωB97M-V on a cluster": 2.2}, "spread_in_decades": 0.8}, {"celsius": 1000, "log10_per_second": {"r²SCAN+rVV10": 3.9, "HSE06-D3(BJ)": 3.9, "rev-vdW-DF2": 4.5, "RPBE": 5.1, "ωB97M-V on a cluster": 3.9}, "spread_in_decades": 0.6}]}]}, "notes": ["HSE06-D3(BJ)'s values, and those on a cluster that build on them, are less sure, since the program warned of the surface before the step and the path's start (dispersion reference change)."], "states": {"about": "All of these are r²SCAN+rVV10's, unless a key names another method. An atom's number is its place in the cell, and a bonded neighbour is any atom within about 1.3 times the sum of the covalent radii, which at a saddle can be a mere contact. Energies count from the surface before the step, with any arriving gas far away. An imaginary wavenumber is from DFT's curvature along a direction that the optimiser's model gave, so its size is a lower limit. Stiff vibrations are the harmonic ones above 1300 cm⁻¹, of the atoms around the reacting bonds alone. Bader's charges are left out where their basins were doubtful, and on a slab with covalent bonds between like atoms, where their signs can mislead. Löwdin's are on another scale, and are too positive by the electrons that their orbitals miss, as their mean shows. A slab's gap and edges are those of the whole thin slab at its k-points, surface states and underside included, so they aren't the material's own. Those points omit Γ, so they can overstate even the slab's gap, and serve only to compare states. Where a molecule has no bound empty level, its LUMO is a state of its box. The dipole is the whole cell's, and is positive where its positive end is on top.", "in_order": [{"state": "the surface before the step", "is": "a minimum", "bonded_neighbours_Å": {"Si11": "Si12 2.30, Si23 2.38, Si27 2.38", "Si12": "Si11 2.30, Si28 2.33, Si24 2.33"}, "loewdin_charges_e": {"Si11": -0.14, "Si12": 0.22, "mean of all atoms": 0.04}, "gap_eV": {"r²SCAN+rVV10": 1.17, "HSE06-D3(BJ)": 1.56}, "band_edges_from_the_vacuum_eV": {"r²SCAN+rVV10": {"highest_filled": -5.15, "lowest_empty": -3.97}, "HSE06-D3(BJ)": {"highest_filled": -5.33, "lowest_empty": -3.77}}, "dipole_e_Å": 0.14}, {"state": "the arriving gas", "is": "a molecule of SiHCl₃", "lengths_Å": {"Si159–Cl160": 2.03}, "stiff_vibrations_per_cm": [2303], "bonded_neighbours_Å": {"Si159": "H163 1.47, Cl162 2.03, Cl160 2.03, Cl161 2.03", "Cl160": "Si159 2.03"}, "loewdin_charges_e": {"Si159": 1.09, "Cl160": -0.22, "mean of all atoms": 0.07}, "homo_lumo_gap_eV": {"r²SCAN+rVV10": 7.45, "HSE06-D3(BJ)": 8.21}}, {"state": "the path's start", "is": "a minimum", "energy_eV": -0.36, "lengths_Å": {"Si159–Si12": 4.04, "Cl160–Si11": 3.08, "Si159–Cl160": 2.06}, "stiff_vibrations_per_cm": [2312], "bonded_neighbours_Å": {"Si11": "Si12 2.32, Si23 2.33, Si27 2.33", "Si12": "Si11 2.32, Si28 2.38, Si24 2.39", "Si159": "H163 1.46, Cl162 2.02, Cl161 2.03, Cl160 2.06", "Cl160": "Si159 2.06"}, "loewdin_charges_e": {"Si11": 0.24, "Si12": -0.19, "Si159": 1.07, "Cl160": -0.19, "mean of all atoms": 0.04}, "gap_eV": {"r²SCAN+rVV10": 1.32, "HSE06-D3(BJ)": 1.72}, "dipole_e_Å": 0.26}, {"state": "the saddle", "is": "a saddle", "energy_eV": -0.18, "lengths_Å": {"Si159–Si12": 3.09, "Cl160–Si11": 2.42, "Si159–Cl160": 2.16}, "angles_deg": {"Cl160–Si159–Si12": 82, "Si159–Cl160–Si11": 102}, "imaginary_wavenumber_per_cm": 98, "stiff_vibrations_per_cm": [2306], "bonded_neighbours_Å": {"Si11": "Si23 2.34, Si27 2.34, Si12 2.35, Cl160 2.42", "Si12": "Si11 2.35, Si24 2.38, Si28 2.38", "Si159": "H163 1.46, Cl162 2.03, Cl161 2.07, Cl160 2.16", "Cl160": "Si159 2.16, Si11 2.42"}, "loewdin_charges_e": {"Si11": 0.28, "Si12": -0.22, "Si159": 0.99, "Cl160": -0.08, "mean of all atoms": 0.04}, "gap_eV": {"r²SCAN+rVV10": 1.63, "HSE06-D3(BJ)": 2.05}, "dipole_e_Å": 0.15}, {"state": "the path's end", "is": "a minimum", "energy_eV": -2.42, "lengths_Å": {"Si159–Si12": 2.34, "Cl160–Si11": 2.08, "Si159–Cl160": 4.4}, "stiff_vibrations_per_cm": [2214], "bonded_neighbours_Å": {"Si11": "Cl160 2.08, Si27 2.35, Si23 2.35, Si12 2.43", "Si12": "Si159 2.34, Si24 2.36, Si28 2.36, Si11 2.43", "Si159": "H163 1.48, Cl161 2.05, Cl162 2.07, Si12 2.34", "Cl160": "Si11 2.08"}, "loewdin_charges_e": {"Si11": 0.39, "Si12": -0.04, "Si159": 0.8, "Cl160": -0.24, "mean of all atoms": 0.04}, "gap_eV": {"r²SCAN+rVV10": 1.96, "HSE06-D3(BJ)": 2.41}, "dipole_e_Å": -0.07}]}, "structures": {"about": "Positions in Å of the reacting groups and the atoms that hold them, with the vacuum along +z. The slab is periodic in its plane, so two bonded atoms may be printed a cell apart. The minima and saddles are r²SCAN+rVV10's.", "the path's start": "Si11 8.75 7.69 14.55; Si12 10.97 7.69 15.22; Si23 7.79 5.72 13.75; Si24 11.41 5.82 13.81; Si27 7.80 9.65 13.74; Si28 11.41 9.55 13.80; Si159 8.61 7.67 18.50; Cl160 7.07 7.72 17.13; Cl161 7.83 8.02 20.33; Cl162 9.46 5.83 18.45; H163 9.58 8.71 18.15", "the saddle": "Si11 8.64 7.69 14.68; Si12 10.94 7.69 15.19; Si23 7.79 5.72 13.75; Si24 11.42 5.82 13.80; Si27 7.79 9.65 13.74; Si28 11.42 9.55 13.80; Si159 9.79 7.97 18.04; Cl160 7.92 7.73 16.99; Cl161 8.93 8.38 19.88; Cl162 10.73 6.20 18.37; H163 10.48 9.21 17.72", "the path's end": "Si11 8.38 7.69 14.95; Si12 10.81 7.68 14.99; Si23 7.79 5.75 13.75; Si24 11.42 5.75 13.77; Si27 7.80 9.62 13.75; Si28 11.42 9.61 13.76; Si159 11.90 7.67 17.06; Cl160 7.50 7.70 16.84; Cl161 10.65 7.43 18.66; Cl162 13.26 6.11 17.06; H163 12.69 8.90 17.29"}, "run_times": ["relaxations with the learned potential PET-MAD and D3(BJ) (158 atoms): 36 s on 8 vCPUs (Intel Xeon).", "search for the step's paths with the learned potential PET-MAD and D3(BJ) (163 atoms): 1,895 s on 16 vCPUs (Intel Xeon).", "r²SCAN+rVV10 relaxation in our DFT code, with the learned potential PET-MAD choosing the steps, 7 runs (158 to 163 atoms): 54 to 135 s each on 16 vCPUs (AMD EPYC).", "r²SCAN+rVV10 single point in our DFT code, with a search for lower electronic states, 10 runs (158 to 163 atoms): 96 to 225 s each on 16 vCPUs (AMD EPYC, AMD EPYC 9755, Intel Xeon).", "r²SCAN+rVV10 relaxation of a molecule in our DFT code, with the learned potential PET-MAD choosing the steps (5 atoms): 15 s on 8 vCPUs (AMD EPYC).", "r²SCAN+rVV10 single point of a molecule in our DFT code, with a search for lower electronic states (5 atoms): 18 s on 8 vCPUs (AMD EPYC).", "r²SCAN+rVV10 search for saddles and their ends in our DFT code, with the learned potential PET-MAD choosing the steps (163 atoms): 487 s on 16 vCPUs (AMD EPYC).", "search for the lowest product with the learned potential PET-MAD and D3(BJ) (163 atoms): 386 s on 16 vCPUs (AMD EPYC).", "rev-vdW-DF2 single point in our DFT code, with a search for lower electronic states, 2 runs (158 to 163 atoms): 67 to 157 s each on 16 vCPUs (AMD EPYC, AMD EPYC 9755).", "RPBE single point in our DFT code, with a search for lower electronic states, 2 runs (158 to 163 atoms): 57 to 100 s each on 16 vCPUs (AMD EPYC, Intel Xeon 6975P-C).", "HSE06-D3(BJ) single point in our DFT code, with a search for lower electronic states (163 atoms): 23 s on one H100.", "ωB97M-V single point in our DFT code, with a search for lower electronic states (163 atoms): 74 s on one H100.", "rev-vdW-DF2 single point of a molecule in our DFT code, with a search for lower electronic states (5 atoms): 12 s on 8 vCPUs (AMD EPYC).", "RPBE single point of a molecule in our DFT code, with a search for lower electronic states (5 atoms): 7 s on 8 vCPUs (AMD EPYC).", "HSE06-D3(BJ) single point of a molecule in our DFT code, with a search for lower electronic states (5 atoms): 16 s on 8 vCPUs (AMD EPYC).", "HSE06-D3(BJ) single point in our DFT code, with a search for lower electronic states (158 atoms): 22 s on one H200.", "rev-vdW-DF2 single points on 3 structures in our DFT code, with a search for lower electronic states (163 atoms): 193 s on 16 vCPUs (AMD EPYC).", "RPBE single points on 3 structures in our DFT code, with a search for lower electronic states (163 atoms): 146 s on 16 vCPUs (AMD EPYC).", "HSE06-D3(BJ) single points on 3 structures in our DFT code, with a search for lower electronic states (163 atoms): 79 s on one H200.", "r²SCAN+rVV10 force constants by finite differences in our DFT code, 4 runs (158 to 163 atoms): 352 to 732 s each on 16 vCPUs (AMD EPYC).", "r²SCAN+rVV10 force constants by finite differences in our DFT code (5 atoms): 65 s on 8 vCPUs (AMD EPYC).", "single points of a molecule or a capped cluster in HSE06-D3(BJ), ωB97M-V, r²SCAN+rVV10, in a triple-zeta basis, in our DFT code, 5 runs (5 to 26 atoms): 5 to 22 s each on 8 vCPUs (AMD EPYC)."]}